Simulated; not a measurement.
{"formula": "Cd2ScNbO6", "space_group": "P2_1/c", "property": "orbital make-up of the electronic states", "method": {"name": "r²SCAN, with Löwdin's projections of the states", "program": "our DFT code", "known_error": "In our tests on 61 crystals, our DFT code and VASP agreed within 0.05 eV on a centre and 1 point on a share nine times in ten, but another choice of orbitals often changes a share by 10 to 60% of itself, and typically moves a centre by 0.1 eV, or by 0.3 for an early metal's d and 0.7 for a metal's p."}, "notes": ["Our DFT code projects the states on free atoms' orbitals, made orthogonal by Löwdin's method, and our own script averages over energy, so counts and shares are approximate.", "A shell's centre is the mean energy of the middle 80% of its filled states, over all its element's atoms, and its marks are the means around their 10% and 90% points. Its count includes its share of the bonds, so a formally empty shell has one too.", "What a shell has below the lowest energy that is counted, as in the 2s bands of N, O and F, is left out, so its count can be short.", "In our tests against measurement (in arXiv:1505.05245 and arXiv:2007.11150), r²SCAN put the d states of Zn and Cd 1.6 to 3.2 eV too high.", "Energies are from the valence-band top, and states are counted down to −12 eV, or −17 for Cd 4d. A shell may have gaps between its marks, so its centre is a mean and needn't be a level. Weight in a distant band can pull a mark far out, and the centre too.", "The shares of the highest filled and the lowest empty state are means over any states that are degenerate with them. Those within 0.3 eV can differ, since a flatter band nearby can outweigh that state.", "The d shell of Sc is wide enough to take in part of the neighbours' states, so its weight in the filled states can be too high.", "The remaining notes are on the crystal's structure and ground state.", "In a wide-gap oxide of Ti, V, Nb, Ta, Mo or W, the gap in r²SCAN is typically 0 to 15% below the measured edge of absorption, by our tests."], "caution": "Some of these results are doubtful; see the notes after them.", "structure": {"cell": {"a": 5.434, "b": 5.593, "c": 9.554, "beta": 124.52}, "sites": [["Cd", "4e", 0.2605, 0.0459, 0.7501], ["Sc", "2a", 0, 0, 0], ["Nb", "2d", 0.5, 0, 0.5], ["O", "4e", 0.1515, 0.044, 0.2572], ["O", "4e", 0.2541, 0.6893, 0.0536], ["O", "4e", 0.3746, 0.2031, 0.0588]], "relaxed_in": "r²SCAN", "starting_structure": "a calculated one from the Alexandria database"}, "values": {"filled_shells": {"Cd 4d": {"electrons_per_atom": 10.0, "centre_eV": -6.33, "lower_mark_eV": -6.6, "upper_mark_eV": -4.9}, "Sc 3d": {"electrons_per_atom": 1.2, "centre_eV": -2.58, "lower_mark_eV": -4.6, "upper_mark_eV": -0.8}, "Nb 4d": {"electrons_per_atom": 2.5, "centre_eV": -3.52, "lower_mark_eV": -5.1, "upper_mark_eV": -1.6}, "O 2p": {"electrons_per_atom": 5.0, "centre_eV": -1.91, "lower_mark_eV": -4.4, "upper_mark_eV": -0.3}}, "shares_within_0.3_eV_of_the_valence_band_top_percent": {"O 2p": 92, "Cd 4d": 5, "Sc 3d": 1, "Nb 4d": 1, "the rest": 2}, "shares_within_0.3_eV_of_the_conduction_band_bottom_percent": {"Nb 4d": 37, "Sc 3d": 12, "O 2p": 8, "the rest": 42}, "shares_of_the_highest_filled_state_percent": {"O 2p": 92, "Cd 4d": 5, "Sc 3d": 1, "the rest": 1}, "shares_of_the_lowest_empty_state_percent": {"Nb 4d": 9, "O 2p": 9, "Sc 3d": 4, "the rest": 77}}, "ground_state": {"method": "r²SCAN", "program": "our DFT code", "energy_above_hull_meV_per_atom": 5, "magnetic_order": "none"}, "notes_on_the_results": {"notes": ["The rest of the states lies in shells that aren't named, such as most elements' outer s, or in no orbital, as between the atoms. At the conduction-band bottom it is so large that the named shells are a poor description. Most metals' empty p shells aren't projected on, so their neighbours' counts and shares take in part of that weight."]}, "run_times": {"this_property": ["Our DFT code, r²SCAN single point with density of states (20 atoms, 100 k-points, 700-point k-mesh for the density of states): 53 s on 16 vCPUs (Intel Xeon)."]}}